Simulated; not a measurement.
{"material": "amorphous Si₆₈Y₂₀B₁₂ oxynitride with 60% N", "nominal_atomic_percent": {"B": 4.97, "N": 35.16, "O": 23.44, "Si": 28.15, "Y": 8.28}, "how_its_cells_were_made": "The learned potential PET-MAD-S 1.6 cooled 6 melts of about 100 atoms (starting temperature 4200 to 4400 K) at 110 to 120 K/ps, with its pressure corrected to DFT's, to 45% of their starting temperature, and then to 300 K in a few ps. VASP, in r²SCAN+rVV10 without spin, then relaxed each glass's atoms and volume at 0 K. Springs kept the hot anions from pairing. So fast a quench leaves more disorder than a real glass has, and the composition may really crystallise or unmix.", "cell": "Number 1 of 6. One cell's values scatter about the glass's.", "atoms_in_the_cell": {"B": 5, "N": 35, "O": 23, "Si": 28, "Y": 8}, "structure": {"method": "A learned potential's quench, last relaxed in r²SCAN+rVV10 by our DFT code.", "cubic_cell_side_angstrom": 10.747, "positions_angstrom": {"B": [[4.96, 4.51, 4.94], [5.13, 3.62, 9.0], [1.11, 1.12, 9.18], [0.99, 4.78, 6.23], [3.26, 9.32, 6.29]], "N": [[2.41, 4.7, 9.82], [0.84, 0.28, 8.08], [8.8, 2.6, 9.26], [6.65, 1.14, 8.22], [8.8, 0.01, 8.27], [3.74, 8.65, 10.13], [9.81, 3.36, 2.94], [4.84, 5.86, 5.39], [4.23, 3.45, 7.92], [0.04, 0.75, 10.21], [3.72, 8.58, 5.0], [2.19, 2.04, 9.31], [3.32, 0.97, 1.03], [3.78, 3.64, 4.6], [4.57, 3.16, 10.4], [6.22, 3.91, 4.59], [1.52, 4.49, 7.52], [0.95, 3.79, 5.19], [3.44, 4.58, 1.83], [6.18, 9.29, 9.37], [1.99, 2.52, 3.27], [3.99, 9.82, 7.4], [0.17, 3.09, 0.54], [7.76, 1.79, 3.65], [10.58, 6.27, 8.96], [0.8, 5.08, 2.49], [8.46, 2.19, 6.34], [4.61, 6.19, 10.63], [9.45, 7.96, 6.53], [5.05, 2.28, 2.6], [6.91, 9.04, 7.04], [9.06, 6.14, 4.26], [7.95, 7.07, 8.79], [2.57, 1.59, 6.19], [10.1, 8.77, 9.48]], "O": [[2.54, 6.94, 8.53], [6.08, 1.2, 5.22], [1.91, 9.65, 6.08], [9.74, 8.24, 2.67], [6.46, 3.91, 9.1], [0.15, 0.63, 5.45], [9.44, 5.46, 0.71], [3.75, 8.61, 2.06], [4.39, 10.64, 3.38], [8.57, 1.81, 0.99], [8.45, 10.35, 5.31], [1.35, 9.32, 0.76], [0.56, 6.08, 5.97], [4.47, 0.64, 9.44], [5.91, 10.75, 1.16], [2.03, 6.94, 1.04], [8.99, 5.19, 6.72], [2.75, 6.59, 3.59], [5.13, 7.15, 8.17], [1.84, 9.94, 3.3], [7.38, 7.35, 2.02], [10.05, 0.55, 2.78], [7.6, 8.26, 4.42]], "Si": [[3.79, 4.72, 0.13], [3.6, 3.25, 2.91], [6.13, 2.38, 3.93], [9.69, 6.39, 5.8], [2.36, 2.77, 5.05], [4.7, 0.7, 1.98], [0.68, 3.7, 3.52], [4.45, 9.78, 9.01], [8.43, 7.38, 3.28], [3.81, 6.91, 4.79], [3.35, 9.42, 3.52], [7.81, 1.1, 5.25], [1.43, 5.73, 8.76], [2.29, 5.8, 2.25], [3.54, 1.73, 10.31], [10.33, 4.36, 1.46], [6.57, 7.88, 8.29], [3.97, 7.04, 9.32], [8.31, 1.66, 7.91], [2.69, 8.48, 0.75], [8.06, 8.83, 5.86], [9.07, 1.82, 2.59], [1.36, 0.44, 6.47], [9.82, 2.14, 10.53], [7.17, 10.26, 8.26], [10.26, 10.33, 8.98], [9.58, 7.58, 8.39], [2.6, 3.56, 8.49]], "Y": [[1.2, 0.76, 1.59], [5.89, 8.33, 0.86], [8.58, 4.91, 8.94], [8.4, 4.05, 4.89], [6.66, 1.94, 10.39], [4.67, 1.41, 6.98], [10.43, 7.56, 0.59], [10.66, 9.68, 4.28]]}}, "density": {"method": "The volume that VASP's r²SCAN+rVV10 gave after the learned potential's quench.", "known_error": "It was 4% from the measured density (root mean square) in 45 oxide glasses and dense films.", "g_per_cm3": 3.22}, "thermal_conductivity": {"method": "Calculated by the harmonic theory of Allen and Feldman, in r²SCAN+rVV10 without spin, by our plane-wave PAW DFT code. That relaxed the cell's atoms again at its volume, to 0.003 eV/Å, and found its force constants by perturbation theory, at 500 eV and Γ. They were interpolated to 4×4×4 wavevectors, with the long-ranged forces of the Born charges. A mode's diffusivity sums its couplings to the others by the heat flux, and we gave that sum's delta function a Gaussian's standard deviation of 1.7 meV, which is four spacings of the lower half of the modes. The modes have Bose–Einstein statistics, and the structure is frozen at every temperature. Anharmonicity, the long free paths of sound waves, any electrons' heat and a film's interfaces are left out.", "known_error": "It usually reads low, and it failed its check on films. For about 55 bulk oxide glasses at room temperature, it gave a median 0.8 of the measured value, and 0.65 to 1.1 for eight in ten. About a quarter of those were measured as diffusivities, which we multiplied by our own heat capacities. For 19 oxide and nitride films the median was 0.8 too, but that range was 0.5 to 1.6, and it predicted the changes between one laboratory's films no better than assuming none. In–Zn and In–Ga–Zn oxides read 0.45 to 0.75, and no oxide of Hf or Zr could be checked. Other temperatures are nearly unchecked, and the cold values can be much lower still, as Si₃N₄'s was at 100 K.", "at_300_k_w_per_m_k": 0.808, "along_x_y_and_z_at_300_k_w_per_m_k": [0.754, 0.866, 0.803], "by_temperature_w_per_m_k": {"100 K": 0.352, "150 K": 0.517, "200 K": 0.641, "250 K": 0.735, "300 K": 0.808, "400 K": 0.908, "500 K": 0.971, "600 K": 1.01}}, "dielectric_response": {"method": "Perturbation theory in r²SCAN+rVV10 by our DFT code, on a shifted 2×2×2 mesh, with the ions' part from the harmonic modes at Γ. One soft mode can dominate that part in a cell.", "known_error": "These weren't themselves checked against measurements. In 356 oxide cells both constants were a median 2% above those of a method in VASP, whose static constant erred by about 25% against measured oxides. That one was 1.6 to 1.8 times too high for five of nine films with much La or Zr, and only 0.4 to 0.6 of the four highest measured constants, those of Nb₂O₅, SrTa₂O₆, LaLuO₃ and a bismuth borate.", "electronic_dielectric_constant": 3.56, "static_dielectric_constant": 8.97, "mean_born_charges_e": {"B": 2.16, "N": -2.33, "O": -2.02, "Si": 3.13, "Y": 3.71}}, "run_times": ["r²SCAN+rVV10 relaxation, perturbation theory with a field and Allen–Feldman sums in our DFT code (99 atoms): 401 s on 16 vCPUs (AMD EPYC)."]}